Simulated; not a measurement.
{"film": "amorphous In–Zn oxide (In:Zn = 1:3)", "defect": "an oxygen vacancy", "method": "Plane-wave PAW DFT in VASP 6.6.1, with the potentials In_d, Ga_d_GW, Zn, O and H, at 450 eV, in a periodic amorphous cell of about 72 metal atoms, made self-consistent at the one k-point (¼, ¼, ¼). Each run begins with a rough one in PBEsol, which in a charged cell gives a BRMIX warning, as it starts from neutral atoms. Every run is a single point at a structure that r²SCAN relaxed in our DFT code, in a cell that a learned potential had quenched. A defect's structure is a minimum from a search about one site. It needn't be the lowest there, nor its charge the stable one. The cell has one defect for about 100 O, and a uniform background cancels any charge. Its O are matched to the perfect film's by the least movement, which also names any vacant site, and a distance from the defect is from the nearest of that site and its H. r²SCAN and LAK are meta-GGAs, and HSE06 is a screened hybrid. A quadrupole coupling, as NMR sees it, is C_Q = eQV_zz/h, where V_zz is the largest principal value in size of the electric field gradient at the nucleus, with the atoms at rest and no spin. η is that tensor's asymmetry, from 0 to 1, and near 1 the sign of C_Q means little. Q is 2.85783 for ²H, −25.58 for ¹⁷O, 772 for ¹¹⁵In, 107 for ⁷¹Ga and 122 for ⁶⁷Zn, in mb (Pyykkö, Mol. Phys. 116, 1328, 2018), the last good to 8%. The cores are frozen, so their polarisation is left out. The atoms described are any H, any hydroxyl's O, the nearest metal to any H on metal and, where electrons are trapped, the nearby metal or pair of metals whose spheres gain most s electrons in r²SCAN. Beside an H, those must also match the metals that hold the electrons in our DFT code. If that leaves no O or no metal, the most changed one is added, which is that within 4 Å whose 1s level the defect moves most, up or down. In, Ga and Zn count as bonded to O within 2.65, 2.35 and 2.5 Å, and to H within 2.45, 2.2 and 2.25, and H to O within 1.3.", "film's_making": "The film is modelled by 7 cubic, periodic and stoichiometric cells of 153 atoms, with no surface and no hydrogen of their own. A learned potential cooled each from a melt, at 30 K/ps from 1,900 to 700 K, at no pressure. Most compositions were cooled more slowly, but those like this one then tend to crystallise. 3 more of this film's cells were dropped for beginning to crystallise. r²SCAN relaxed the cells to zero pressure, though a cube keeps a shear stress of about 1 GPa, and aged them: it put a vacancy (neutral, and +2) or a proton at each O, or a hydride beside each metal atom, relaxed, undid that and relaxed again, and kept any form that was over 0.04 eV lower with no O–O or metal–metal bond. A wider search can still find lower ones. A sputtered or ALD film isn't made so, and its structure may differ.", "known_errors": "Against PySCF's r²SCAN with all electrons in 11 small molecules, the gradients at In, Ga and Zn were on average 10 to 12% too small with the usual potentials, and 2 to 4% with semicore ones, which free the next s and p shells. With either they were about 4% too small at O, and 3% too large at H. In four cells of amorphous InGaZnO₄, semicore potentials raised In's by 10%, Ga's by 9% and Zn's by 4%. No value here is corrected for that. In five defects' cells with the usual potentials, a cutoff of 600 eV or four k-points moved an element's in r²SCAN by under 1% on average. No larger cell was tried, and no second code has repeated a film.", "lab_check": "Against seven measured couplings of Zn, Ga and O in crystalline oxides and hydroxides, r²SCAN's median miss was 20%, which misses our bar of 15%, LAK's 20% and HSE06's 18%. r²SCAN's were 20 to 26% too small at three Ga, 43% at the one Zn, and up to 17% too large at three O. With semicore potentials, which we tried afterwards, its median miss was 18%. We found none at In or H, or in a film.", "series": "Quadrupole couplings: oxygen vacancies in amorphous In–Zn oxide (In:Zn = 1:3)", "cell": {"name": "cell 2, site 130", "atoms_with_no_defect": "In18 Zn54 O81", "side_Å": 12.27, "film's_density_g/cm³": 6.03}, "charge": "0", "metals_about_the_vacant_site_in_the_perfect_film": "InZn3", "atoms_within_4_Å_of_the_defect_or_described_below,_by_their_numbers_in_this_cell,_xyz_in_Å": "the vacant site: 0.00 0.00 0.00; In 13: 1.39 0.59 -0.78; Zn 26: 0.02 0.36 1.80; Zn 40: -1.70 0.33 -0.83; Zn 19: 0.75 -2.15 -0.30; O 131: -0.21 -1.92 1.45; O 80: -2.16 0.44 1.62; O 117: -2.17 -1.64 -0.83; O 106: 2.54 -1.26 -0.47; O 102: 0.69 -1.75 -2.34; O 88: -0.41 2.54 1.56; O 112: -1.25 0.55 -2.78; O 116: 2.15 0.02 2.26; Zn 41: -1.19 -1.77 -2.61; Zn 69: -2.06 -2.62 0.98; O 101: 1.98 0.73 -2.83; O 118: 2.99 1.98 -0.21; In 14: -0.38 3.65 -0.20; Zn 71: 3.08 -1.57 1.39; O 127: 0.49 3.12 -2.07; O 97: -3.46 1.26 -1.07; O 74: 0.05 1.14 3.79; Zn 52: 3.16 1.66 1.76", "about_this_form": ["In r²SCAN this form's highest filled level lies 0.3 to 0.7 eV under the conduction edge. "], "nuclei": [{"nucleus": "¹⁷O of atom 80", "is": "the most changed O within 4 Å", "neighbours_(and_how_many_O_each_metal_has)": "In at 2.05 Å (4 O), Zn at 2.12 Å (4 O), Zn at 2.14 Å (5 O), Zn at 2.19 Å (5 O)", "from_the_defect_Å": 2.74, "in_the_perfect_film": "In at 2.04 Å (5 O), Zn at 2.04 Å (4 O), Zn at 2.05 Å (5 O), Zn at 2.43 Å (5 O), Zn at 2.45 Å (5 O)", "moved_from_there_Å": 0.2, "in_the_perfect_film_in_r²SCAN": {"C_Q_MHz": -3.01, "η": 0.65}, "C_Q_MHz": {"r²SCAN": -3.13, "LAK": -2.96, "HSE06": -3.35}, "η": {"r²SCAN": 0.96, "LAK": 0.97, "HSE06": 0.93}}, {"nucleus": "¹¹⁵In of atom 13", "is": "a metal with a share of the trapped electrons", "neighbours": "O at 2.14, 2.19 and 2.20 Å; nearest metal Zn at 2.86 Å", "from_the_defect_Å": 1.7, "in_the_perfect_film": "O at 2.05, 2.07, 2.07, 2.17 and 2.40 Å; nearest metal Zn at 3.05 Å", "moved_from_there_Å": 0.52, "s_electrons_gained_in_r²SCAN": 0.15, "in_the_perfect_film_in_r²SCAN": {"C_Q_MHz": -166, "η": 0.65}, "C_Q_MHz": {"r²SCAN": -271, "LAK": -288, "HSE06": -294}, "η": {"r²SCAN": 0.09, "LAK": 0.07, "HSE06": 0.08}}], "other_atoms_within_4_Å": {"columns": "the atom (and its neighbours), its distance from the defect in Å, C_Q in MHz in the perfect film in r²SCAN, the same here in r²SCAN, LAK and HSE06, and η here in r²SCAN", "rows": ["Zn 26 (5 O) 1.84 27.2 10.1 10.3 10.2 0.43", "Zn 40 (3 O, was 5 O) 1.92 -21.8 12.2 12.0 12.1 0.15", "Zn 19 (4 O) 2.30 16.4 25.7 26.3 26.1 0.10", "O 131 (InZn3, was In2Zn2) 2.42 1.64 -1.16 -1.07 -1.27 0.67", "O 117 (Zn4) 2.85 -2.00 2.54 2.40 2.62 0.53", "O 106 (InZn3) 2.87 2.42 -2.25 -2.18 -2.28 0.71", "O 102 (Zn4, was InZn3) 3.00 1.26 -2.63 -2.54 -2.66 0.81", "O 88 (InZn3) 3.01 -2.66 -2.30 -2.14 -2.53 0.83", "O 112 (InZn3) 3.10 -3.22 4.03 3.77 4.18 0.49", "O 116 (InZn3) 3.12 1.64 1.56 1.54 1.55 0.91", "Zn 41 (5 O) 3.37 -10.6 -13.3 -13.5 -13.8 0.41", "Zn 69 (4 O) 3.47 27.6 -10.2 -10.5 -10.5 0.95", "O 101 (In2Zn2) 3.53 3.23 2.82 2.72 2.90 0.67", "O 118 (InZn3) 3.59 4.43 4.62 4.42 4.77 0.04", "In 14 (5 O) 3.67 302 304 301 320 0.15", "Zn 71 (4 O) 3.73 44.8 29.1 29.7 29.2 0.11", "O 127 (In2Zn2) 3.78 -1.90 -1.75 -1.57 -1.97 0.69", "O 97 (Zn4) 3.83 3.53 3.45 3.36 3.54 0.80", "O 74 (InZn3) 3.96 1.54 1.52 1.43 1.62 0.41", "Zn 52 (4 O) 3.98 12.7 12.3 12.5 12.5 0.67"]}, "run_times": ["r²SCAN ground state, with core levels and field gradients, in VASP, 2 runs (152 to 153 atoms): 330 to 523 s each on 16 vCPUs (AMD EPYC, Intel Xeon).", "LAK ground state, with core levels and field gradients, in VASP (152 atoms): 492 s on 16 vCPUs (Intel Xeon).", "HSE06 ground state, with core levels and field gradients, in VASP (152 atoms): 1,869 s on 16 vCPUs (Intel Xeon)."]}